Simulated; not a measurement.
{"formula": "InCr2VO6", "space_group": "R3", "property": "lattice thermal conductivity", "of": {"temperature_K": 300}, "method": {"name": "the phonons' Boltzmann equation with three-phonon, four-phonon and isotope scattering but none by spins, and wave-like tunnelling between branches, on forces from r²SCAN+U", "program": "The DFT code, phono3py 4.13 and FourPhonon 1.3, with our own scripts for the force constants", "known_error": "In our test of r²SCAN near 300 K on 44 crystals that are bonded in three dimensions, it lay typically 13% above single crystals' measured values and 50% above polycrystals', and one in ten was off by a factor of 2. None of those was a metal or a magnet, or held hydrogen."}, "notes": ["The conductivity is a mean over directions, for the perfect lattice as it is at 0 K, whether or not that survives to this temperature.", "The force constants were fitted to the forces in 70 randomly displaced supercells, with Born charges found by perturbation theory with PBEsol+U, on the crystal as relaxed in that, with a U of 2.8 eV on Cr and 2.4 eV on V.", "The forces are those of the antiferromagnetic state that was calculated, at 0 K. Heat that the spins carry is left out, and so is their scattering of phonons. That scattering would lower the lattice's part, above all where the spins are disordered. In our test at 300 K, MnF₂, MnO and MnTe, and NiO and Fe₂O₃ with a U, came out at 0.7 to 1.4 times their measured conductivities, but Cr₂O₃ at 3.4 times.", "The strongest bonds set the cubic forces' share, which says little of a loosely held atom.", "The carriers' medians are weighted by the heat that each mode carries, and that of the free path needn't be the product of the other two. These medians follow whichever modes still carry the heat, so more scattering can raise them.", "Branches are counted from the lowest at each wavevector.", "The phonons' mesh has 1,089 wavevectors, and a listed mode's share of the heat is that of all its equivalent wavevectors together. The modes nearest Γ also stand for the longer waves that the mesh misses, so their shares, and those of the lowest frequencies, depend on the mesh.", "Tunnelling between branches is in the conductivity, and is left out of the shares of the heat and of the medians.", "The crystal is taken as perfectly ordered, and any mixing of its elements on one kind of site, as in a solid solution, would usually lower the conductivity, and greatly if their masses differ widely.", "An element's sites are numbered in the order in which the structure lists them.", "The heat capacity and the diffusivity too are the vibrations' alone.", "Wavevectors q are in the reciprocal axes of the conventional cell.", "The remaining notes are on the crystal's structure and ground state.", "In our tests on oxides, the gap in r²SCAN with a U missed measured ones by 0.5 eV on average, and was about as often too wide as too narrow.", "r²SCAN+U can choose the wrong magnetic order, or give one to a crystal that really has none."], "structure": {"cell": {"a": 5.143, "c": 13.78}, "sites": [["In", "3a", 0, 0, 0], ["Cr", "3a", 0, 0, 0.2084], ["Cr", "3a", 0, 0, 0.7143], ["V", "3a", 0, 0, 0.5104], ["O", "9b", 0.0306, 0.3488, 0.7843], ["O", "9b", 0.0584, 0.6983, 0.2796]], "relaxed_in": "r²SCAN+U (U = 1 eV on Cr and 1 eV on V)", "starting_structure": "a calculated one from the Alexandria database"}, "values": {"conductivity_W_per_m_K": 12, "conductivity_by_axis_W_per_m_K": {"a": 12, "b": 12, "c": 12}, "isotopically_pure_conductivity_W_per_m_K": 12, "conductivity_in_100_nm_grains_W_per_m_K": 6.0, "frequency_below_which_heat_is_carried_in_100_nm_grains_cm-1": {"50%": 95, "90%": 268}, "percent_of_heat_by_the_lowest_three_branches_in_100_nm_grains": 79, "lattice_thermal_diffusivity_mm2_per_s": 4.1, "isochoric_heat_capacity_MJ_per_m3_K": 2.94, "heat_carriers": {"median_free_path_nm": 100, "median_speed_km_per_s": 3.8, "median_lifetime_ps": 20, "percent_of_heat_capacity_that_carries_half_the_heat": 0.39}, "frequency_below_which_heat_is_carried_cm-1": {"50%": 72, "90%": 173}, "percent_of_heat_by_frequency_cm-1": {"0 to 50": 24, "50 to 100": 49, "100 to 150": 17, "150 to 200": 1, "200 to 250": 3, "250 to 300": 3, "over 300": 4}, "percent_of_heat_by_branch": {"1": 33, "2": 25, "3": 32, "4": 1, "5": 1, "6": 1, "7 to 30": 8}, "modes_that_carry_the_most_heat": [{"branch": 3, "at": "q = (1/11, 0, 0)", "equivalent_wavevectors": 6, "frequency_cm-1": 53, "speed_km_per_s": 7.7, "lifetime_ps": 54, "percent_of_heat": 9.5}, {"branch": 3, "at": "q = (0, 0, 1/3)", "equivalent_wavevectors": 2, "frequency_cm-1": 56, "speed_km_per_s": 6.7, "lifetime_ps": 83, "percent_of_heat": 5.2}, {"branch": 1, "at": "q = (0, 1/11, 1/3)", "equivalent_wavevectors": 6, "frequency_cm-1": 39, "speed_km_per_s": 3.7, "lifetime_ps": 110, "percent_of_heat": 4.7}, {"branch": 1, "at": "q = (1/11, 0, 1/3)", "equivalent_wavevectors": 6, "frequency_cm-1": 39, "speed_km_per_s": 3.6, "lifetime_ps": 90, "percent_of_heat": 3.6}, {"branch": 1, "at": "q = (1/11, 0, 0)", "equivalent_wavevectors": 6, "frequency_cm-1": 27, "speed_km_per_s": 3.9, "lifetime_ps": 78, "percent_of_heat": 3.6}, {"branch": 2, "at": "q = (1/11, 0, 0)", "equivalent_wavevectors": 6, "frequency_cm-1": 29, "speed_km_per_s": 4.2, "lifetime_ps": 65, "percent_of_heat": 3.5}, {"branch": 3, "at": "q = (1/11, 0, 1/3)", "equivalent_wavevectors": 6, "frequency_cm-1": 78, "speed_km_per_s": 7.0, "lifetime_ps": 20, "percent_of_heat": 3.0}, {"branch": 3, "at": "q = (1/11, 1/11, 0)", "equivalent_wavevectors": 6, "frequency_cm-1": 91, "speed_km_per_s": 7.2, "lifetime_ps": 24, "percent_of_heat": 3.0}], "heat_capacity_weighted_anharmonic_linewidth_percent_of_frequency": 1.3, "cubic_forces_at_classical_thermal_displacements_percent_of_harmonic": 15, "four_phonon_percent_of_heat_carrying_phonons_scattering": 2, "tunnelling_percent_of_conductivity": 2}, "ground_state": {"method": "r²SCAN+U", "program": "dft", "energy_above_hull_meV_per_atom": 40, "magnetic_order": "antiferromagnetic"}, "notes_on_the_results": {"notes": ["The conductivity would be 3% higher without four-phonon scattering, and unchanged in the relaxation-time approximation.", "Our own correction for the longest sound waves, which phono3py's mesh samples poorly, gives 17% of the conductivity.", "The grains' walls are taken to scatter every phonon. The conductivity in grains includes 0.27 W/(m K) of tunnelling, which was calculated again with the walls' scattering added to the modes' widths.", "By the fitted force constants, the lowest optical mode at Γ is 167 cm⁻¹, moving the atoms mostly along c, with 60% of its kinetic energy on In, 20% on Cr (20% on Cr2) and 11% on O; and the lowest mode of the waves that double the cell, at q = (0, 1/2, 1), is 109 cm⁻¹, with 71% of its kinetic energy on In, 12% on Cr and 12% on O. A mode can be low because its atoms are heavy, so these shares needn't show which atom is held most loosely.", "A separate calculation of its harmonic spectrum, by frozen waves, found no imaginary mode at its own wavevectors."]}, "run_times": {"this_property": ["Drawing of randomly displaced supercells: 3 s on 4 vCPUs (Intel Xeon).", "r²SCAN+U single point, 74 runs (spin-polarised): from 23 s (60 atoms, 2×2×2 k-mesh) to 3.8 min (100 atoms, 16 k-points) on 16 vCPUs, summing to 1.8 h.", "PBEsol+U single point, 4 runs (20 atoms, spin-polarised): from 9 s (32 k-points, light settings) to 11 s (49 k-points) on 4 vCPUs (AMD EPYC), summing to 41 s.", "PBEsol+U single point (20 atoms, 242 k-points, spin-polarised): 15 s on 16 vCPUs (AMD EPYC).", "PBEsol+U search for the lowest filling of the orbitals, 2 runs (20 atoms, 16 k-points, spin-polarised, light settings): 6 s to 1.9 min each on 4 vCPUs (AMD EPYC).", "PBEsol+U relaxation (20 atoms, 49 k-points, spin-polarised, 5 steps): 11 s on 16 vCPUs (AMD EPYC).", "PBEsol+U single point with band energies, 3 runs (20 atoms, 242 k-points, spin-polarised): from 13 s (bands at 7 k-points) to 19 s (bands at 47 k-points) on 16 vCPUs (AMD EPYC), summing to 49 s.", "PBEsol+U DFPT permittivity and Born charges with their ground state (20 atoms, 81 k-points, further k-points of its own for the field's response, spin-polarised): 28 s on 16 vCPUs (AMD EPYC).", "phono3py and FourPhonon, phonon Boltzmann transport with three-phonon scattering and randomly sampled four-phonon processes, after a fit of force constants to given forces (10 atoms, 1,089 three-phonon q-points): 4.1 min on 16 vCPUs (AMD EPYC).", "Together these used 31 vCPU-hours."]}}